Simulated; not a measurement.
{"formula": "YNiCuAl", "space_group": "R3m", "property": "optical response and colour of a metal", "method": {"name": "r²SCAN", "program": "dft", "known_error": "In our tests on 21 metals, its reflectance near 633 nm missed the measured one by 4 percentage points in the median, but by 19 to 28 in copper, TiN and AuAl₂, and in an earlier test by 38 in VN."}, "notes": ["The spectrum is that of independent particles, without local fields or spin–orbit coupling. The free electrons' damping isn't calculated, but taken as 0.1 eV. The transitions between bands are smeared by 0.1 eV, and their lifetimes, which would smooth peaks and dips, are left out.", "A reflectance is a flat surface's at normal incidence, and the colour is that of its mirror reflection in daylight. They and ε are means over polarisations. The film is free-standing and has that mean ε, and the sunlight is AM1.5G. The sphere is far smaller than the wavelength, and a value for a range is a mean over photon energy. The dip is the lowest clear local minimum from 390 to 750 nm, and its place is only rough.", "r²SCAN puts the filled d bands of Cu too high, so any transitions from them begin too low, in a true metal by some tenths of an eV.", "The lowest plasmon is taken as the first energy at which ε₁ rises through zero with an ε₂ under 2, or under 5 if that zero is sharp. The strongest peak of energy loss can lie far higher. Over 8 eV ε₁ often grazes zero, so the plasmon can be many eV wide, and another zero could have counted. Its energy hasn't been tested against measurement."], "structure": {"cell": {"a": 4.182, "c": 13.626}, "sites": [["Y", "3a", 0, 0, 0], ["Ni", "3a", 0, 0, 0.2002], ["Cu", "3a", 0, 0, 0.7973], ["Al", "3a", 0, 0, 0.5085]], "relaxed_in": "r²SCAN", "starting_structure": "a calculated one from the Alexandria database"}, "values": {"unscreened_plasma_energy_of_free_electrons_eV": 5.52, "least_unscreened_plasma_energy_over_polarisations_eV": 4.26, "polarisation_of_plasmon_and_onset": "across c", "lowest_plasmon_eV": 13.84, "interband_onset_eV": null, "reflectance_percent": {"450 nm": 53, "550 nm": 53, "633 nm": 55, "650 nm": 57}, "permittivity_at_633_nm": {"ε1": -4.5, "ε2": 13}, "dip_in_reflectance": {"wavelength_nm": 550, "reflectance_percent": 53}, "interband_ε2": {"0.5 eV": 65, "0.75 eV": 39, "1 eV": 22, "1.25 eV": 15, "1.5 eV": 12, "2 eV": 12, "3 eV": 7.5, "5 eV": 8.7}, "plasmonic_quality_−ε1/ε2_at_633_nm": 0.36, "colour_CIELAB": {"L*": 79, "a*": -1, "b*": 0, "C*": 1}, "sunlight_absorbed_by_an_opaque_piece_percent": 35, "daylight_through_a_10_nm_film_percent": 32, "width_of_hyperbolic_range_eV": 0.0, "absorption_of_a_small_sphere_in_water_um2_per_um3": {"400 to 700 nm": 26, "700 to 1350 nm": 6.2}, "mean_interband_ε2_from_800_to_2500_nm": 27}, "ground_state": {"method": "r²SCAN", "program": "dft", "energy_above_hull_meV_per_atom": 30, "magnetic_order": "none"}, "notes_on_the_results": {"notes": ["The free electrons' plasma energy is 5.52 eV (6.1 across c and 4.3 along c). The plasmon is given for light polarised across c, where the crystal conducts best. That polarisation's ε₁ first rises through zero at 3.64 eV, but with an ε₂ of 4.6 that is too damped to count as a plasmon. With such a loss a zero counts only if its width is under a fifth of its energy, and this one's width is 2.17 eV. The lowest zero that is sharp, or has little loss, is the plasmon at 13.84 eV.", "Up to 8 eV, the mean ε₂ of the transitions between bands has a local peak of 8.9 at 5.0 eV. For light polarised across c, the ε₂ of the transitions between bands is already over 1 at 0.3 eV, the lowest energy that is looked at, so no onset is given. A clear window, in which it stays under 1 just above the plasmon, is looked for only where the plasmon lies under 5 eV.", "Between 0.5 and 5 eV, a small sphere of it in water absorbs with its most prominent peak at 3.32 eV, where its cross-section for each volume is 56 μm² per μm³ and ε is −1.9 + 4.7i for the polarisation that absorbs most. The sphere's plasmon needs ε₁ near −3.5 and a small ε₂.", "From 3.65 eV to 4.89 eV, ε₁ is negative for one polarisation and positive for another, and that is the widest of several such stretches. But to count as hyperbolic it has to be larger in size than ε₂ in both, and no such range is 0.05 eV wide. Within that stretch it comes nearest at 3.82 eV, where ε is 1.1 + 4.3i across c and −1.6 + 6.7i along c."]}, "run_times": {"this_property": ["r²SCAN single point with independent-particle optics (4 atoms, 1,024 k-points, 59 bands, k·p interpolation between the k-points): 36 s on 4 vCPUs (Intel Xeon)."]}}